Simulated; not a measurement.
{"formula": "Rb2ReBr2Cl4", "space_group": "I4/mmm", "property": "magnetic ground state among collinear orders", "method": {"name": "r²SCAN+rVV10", "program": "dft", "known_error": "On insulators without a U in our tests, it told rightly whether a magnet has a net moment or is an antiferromagnet in 124 of 135, missed measured ordered moments by 0.4 μB on average, and gave an order to 9 of 22 that really have none. Its competing phases and elements may have used any of our builds. Put on one zero, their energies agreed within 0.13 meV per atom in nine of ten, but about one magnetic run in fifty ended in another state."}, "notes": ["The moments are spins alone, and a site's is that within a sphere whose radius is about 0.4 of its atom's shortest bond. That holds only a third to three quarters of a 4d or 5d ion's spin.", "The values with spin–orbit coupling rest on a further run, with no atom moved and the spins started along c. All the others leave it out.", "Without a U, the gap in r²SCAN+rVV10 of a compound with moments on an open d shell can be several times too narrow.", "With spin–orbit coupling a gap in r²SCAN+rVV10 is usually too narrow, so it needn't be nearer the real one than the gap without.", "The magnetic orders were compared without spin–orbit coupling, which is strong on Re, and can change which is lowest."], "caution": "Some of these results are doubtful; see the notes after them.", "structure": {"cell": {"a": 7.136, "c": 10.05}, "sites": [["Rb", "4d", 0, 0.5, 0.25], ["Re", "2a", 0, 0, 0], ["Br", "4e", 0, 0, 0.2505], ["Cl", "8h", 0.2342, 0.2342, 0]], "relaxed_in": "r²SCAN+rVV10", "starting_structure": "a calculated one from the Alexandria database"}, "values": {"magnetic_order": "antiferromagnetic", "kind_of_order_is_decided_in_this_method": true, "net_moment_μB_per_formula_unit": 0.0, "site_moments_μB": {"Re": [1.82, -1.82], "Cl": [0.05, -0.05]}, "with_spin_orbit": {"sizes_of_spin_moments_μB": {"Re": 1.78}}, "without_it_on_the_same_k_points": {"sizes_of_spin_moments_μB": {"Re": 1.82}}, "list_of_orders": [{"order": "the ground state's order (spins opposed in all of the Re–Re pairs at 7.12 Å and none at 7.14 Å)", "energy_meV_per_magnetic_atom": -16.8}, {"order": "spins opposed in half of the Re–Re pairs at 7.12 Å and all at 7.14 Å", "energy_meV_per_magnetic_atom": -13.3}, {"order": "spins opposed in half of the Re–Re pairs at 7.12 Å and half at 7.14 Å", "energy_meV_per_magnetic_atom": -11.0}, {"order": "parallel spins", "energy_meV_per_magnetic_atom": 0}]}, "ground_state": {"method": "r²SCAN+rVV10", "program": "dft", "energy_above_hull_meV_per_atom": 4}, "notes_on_the_results": {"notes": ["By their coarse meshes of k-points, the list's energies can be several meV off.", "Spins are opposed in all of the Re–Re pairs at 7.12 Å and in none at 7.14 Å. The spins form alternating (001) layers, 5.0 Å apart. With its spins parallel, the net moment is 3.00 μB per formula unit, which counts the spin outside the spheres too.", "This is the lowest state found from five collinear starts. The list's distances and energies, per Re, are from rougher runs with fewer k-points, on the structure relaxed from parallel spins. With the full k-points, and relaxed only where that promised a gain, this state lies 16.9 meV per Re below parallel spins. Relaxing this order promised next to no gain, so its structure is the one to which the parallel start relaxed. The list leaves out the state without moments, which lies at +1328."]}}